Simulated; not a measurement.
{"formula": "KAgScCl6", "space_group": "C2", "property": "relaxed structure and formation energy", "method": {"name": "r²SCAN+rVV10", "program": "dft"}, "notes": ["The hull is built from a list of measured and predicted phases of these elements, in the same method. Most of those were relaxed by a learned potential and then loosely by DFT, which in a few left the potential's cell as it was.", "In our tests the cohesive energies of 22 transition metals missed by 0.4 eV per atom on average, and a compound carries its elements' errors in proportion.", "A label such as Cl1 counts that element's sites, in the structure's order.", "The formation energy is relative to bcc K, fcc Ag, hcp Sc (ferromagnetic in r²SCAN+rVV10, unlike the real metal; the moments lower that metal by about 40 meV per Sc atom) and Cl₂ molecules.", "Our list of phases has no other structure of this formula, so none was compared.", "Its gap is called direct or indirect in the zone of the magnetic cell, which is twice as large as the crystal's primitive cell and folds its bands.", "Without a U, the gap in r²SCAN+rVV10 of a compound with moments on an open d shell can be several times too narrow.", "r²SCAN+rVV10 can choose the wrong magnetic order, or give one to a crystal that really has none."], "caution": "Some of these results are doubtful; see the notes after them.", "structure": {"cell": {"a": 6.912, "b": 10.976, "c": 6.606, "beta": 94.36}, "sites": [["K", "2a", 0, 0, 0], ["Ag", "2b", 0, 0.3182, 0.5], ["Sc", "2b", 0, 0.662, 0.5], ["Cl", "4c", 0.1199, 0.4849, 0.726], ["Cl", "4c", 0.1658, 0.7966, 0.7432], ["Cl", "4c", 0.1968, 0.1617, 0.6936]], "relaxed_in": "r²SCAN+rVV10", "before_relaxation": {"source": "a calculated one from the Alexandria database", "space_group": "C2", "cell": {"a": 7.052, "b": 11.199, "c": 6.907, "beta": 93.95}, "sites": [["K", "2a", 0, 0, 0], ["Ag", "2b", 0, 0.3217, 0.5], ["Sc", "2b", 0, 0.6654, 0.5], ["Cl", "4c", 0.1175, 0.4892, 0.7158], ["Cl", "4c", 0.1578, 0.7968, 0.7361], ["Cl", "4c", 0.1963, 0.1661, 0.6847]]}}, "values": {"formation_energy_eV_per_atom": -1.809, "energy_above_hull_meV_per_atom": 43, "cohesive_energy_eV_per_atom": 3.61, "band_gap_eV": 0.58, "gap_is_direct": false, "least_direct_gap_eV": 0.73, "density_g_per_cm3": 2.69, "volume_Å3_per_atom": 27.76, "magnetic_order": "antiferromagnetic", "kind_of_order_is_decided_in_this_method": false, "net_moment_μB_per_formula_unit": 0.0, "dimensions_of_bonding": 3, "is_polar": true, "nearest_neighbours_Å": {"Sc–Cl": 2.41, "Ag–Cl": 2.46, "K–Cl": 3.08}, "neighbours": {"K": "6 Cl at 3.08 Å [KCl₆ octahedron, angles 82 to 110°]", "Ag": "6 Cl (2 at 2.46, 2 at 2.48 and 2 at 2.92 Å) [AgCl₆ octahedron, uneven bonds, angles 79 to 99°]", "Sc": "6 Cl (2 at 2.41, 2 at 2.54 and 2 at 2.55 Å) [ScCl₆ octahedron, angles 81 to 104°]", "Cl1": "1 Ag at 2.46 Å, 1 Sc at 2.55 Å (Ag–Cl–Sc 98°) and 1 K at 3.08 Å", "Cl2": "1 Sc at 2.41 Å, 1 Ag at 2.92 Å and 1 K at 3.08 Å", "Cl3": "1 Ag at 2.48 Å, 1 Sc at 2.54 Å (Ag–Cl–Sc 100°) and 1 K at 3.08 Å"}, "shortest_distances_of_other_pairs_Å": {"Ag–Sc": 3.77}, "lowest_mixture_of_other_formulas": [{"formula": "KAgCl3", "space_group": "Pnma", "share_of_atoms": 0.556, "formation_energy_eV_per_atom": -1.326, "structure_is_from": "Alexandria"}, {"formula": "ScCl3", "space_group": "R-3", "share_of_atoms": 0.444, "formation_energy_eV_per_atom": -2.51, "structure_is_from": "the Materials Project"}], "energy_above_that_mixture_meV_per_atom": 43}, "notes_on_the_results": {"notes": ["DFT reaches this structure both by itself and after a learned potential has taken the relaxation's first steps. No distortion of lower symmetry was looked for, except any that an order of spins or orbitals brings, so the crystal may be unstable against one.", "The lowest orders that were compared lie within 1 meV per magnetic atom of each other, so in this method the crystal would order only below about 10 K, if at all, unless other pairs of spins couple more strongly.", "Through its 6 Cl, Ag shares edges with 3 Sc. Through its 6 Cl, Sc shares edges with 3 Ag. That count leaves out K.", "The magnetic order is undecided, since the lowest states are too close to rank with confidence.", "The gap depends on the order: in r²SCAN+rVV10 and on the same k-points, another state, with a net moment of 1.0 μB per formula unit, has a gap that is 0.08 eV narrower."], "on_the_method": {"known_error": "On compounds with a large volume per atom in our tests, it missed measured formation enthalpies by 0.06 eV per atom and volumes by 1.7% on average. Its competing phases and elements may have used any of our builds. Put on one zero, their energies agreed within 0.13 meV per atom in nine of ten, but about one magnetic run in fifty ended in another state."}}, "run_times": {"relaxation_and_ground_state": ["The learned potential PET-MAD, first guess at the structure, which DFT may not use (9 atoms): 15 s on 4 vCPUs (Intel Xeon).", "r²SCAN+rVV10 single point, 5 runs (9 atoms): from 17 s (60 k-points, light settings) to 34 s (4×4×4 k-mesh, spin-polarised, light settings) on 4 vCPUs (Intel Xeon), summing to 2.0 min.", "r²SCAN+rVV10 single point, 10 runs (spin-polarised): from 14 s (18 atoms, 30 k-points, light settings) to 29 s (18 atoms, 96 k-points) on 16 vCPUs (Intel Xeon), summing to 3.4 min.", "r²SCAN+rVV10 relaxation, 2 runs (9 atoms, spin-polarised): 21 s (32 k-points, 6 steps) and 24 s (72 k-points, 9 steps) on 16 vCPUs (Intel Xeon).", "r²SCAN+rVV10 single point with band energies, 2 runs (18 atoms, 96 k-points, spin-polarised): 37 s (bands at 27 k-points) and 95 s (bands at 75 k-points) on 16 vCPUs (Intel Xeon).", "Together these used 1.8 vCPU-hours."]}}